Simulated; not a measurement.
{"material": "amorphous Al₀.₆Ga₀.₄O₁.₅ on monolayer MoS₂", "family": "amorphous insulators on monolayer channels", "design": {"channel": "MoS2", "host": "Al", "guest": "Ga", "share": 0.4, "nitrogen": 0}, "what": "one periodic stack of amorphous Al₀.₆Ga₀.₄O₁.₅ and monolayer MoS₂, with two interfaces", "formula": "Al32Ga22Mo12H8O85S24", "method": "A stack is periodic, with one perfect trigonal prismatic sheet of 12 formula units between the two faces of a film of the insulator. The film was melted and quenched alone by the learned potential PET-MAD, with every mass set to 25 u, and four hydrogens on each face, which extra anions balance (two H₂O in an oxide). Restraints kept it within 21 Å, the anions apart, and each hydrogen on an anion near its face. That potential, with D3's dispersion, laid the sheet on the film and set the stack's height. Then r²SCAN+rVV10 relaxed its atoms for up to about eight steps at Γ, and r²SCAN at one other k-point lined up the sheet and the film's middle by the potentials at their atoms. The insulator's edges are medians over 6 cells of the glass alone, which PET-MAD quenched and r²SCAN relaxed. They are from PBE0 with 1/ε∞ of exact exchange, in one snapshot of PET-MAD's zero-point and 300 K vibrations. The sheet is cut from the 2H crystal, as r²SCAN+rVV10 relaxes that. Its edges are the free sheet's in HSE06, each moved as spin–orbit coupling moves r²SCAN's. The code is our DFT code, but for the crystal, the spin–orbit shifts and the glass's ε∞, which are VASP's.", "check_against_measurements": {"summary": "This method failed its check, against 20 barriers for holes by photoemission on MoS₂ and WS₂ of one or more layers. A change of insulator was 1.31 eV off (root mean square), where 0.5 was allowed and predicting no change gives 1.28. The values were 1.0 eV off, and the worst, one each of TiO₂ and ZnO, 2.5 eV. Three changes of channel on silica were 0.95 eV off, against 0.57. Six conduction edges by internal photoemission were from 0.4 eV too low to 1.4 eV too high. These figures are from before hydrogen was tethered to the anions in the melt. The channel's gap, which the barrier for electrons subtracts, is unchecked, as are the density, the permittivity and the bonds.", "properties": {}}, "caveats": ["The barriers rest on the dipoles of the film's faces, which the potential and the assumed amount of hydrogen set, and the standard errors leave that out. The potential feels no long-range field, and nothing keeps a film unpolarised. So a stack's barriers are for the film's middle, between faces whose own can differ by 2 eV. An insulator that is grown on a sheet may meet it quite differently, and its screening of the sheet's gap isn't included.", "A stack has a gap if r²SCAN gives it over 0.3 eV at its one k-point. The others are averaged in, and the mean is unsound if they are the majority.", "By our own rule, a cell is partly crystallised if its cations' strongest Bragg peak is over half a perfect crystal's. Glassy ones have 0.15 to 0.4 of it, and some lie between.", "The hybrid's gaps of these glasses can miss those of real films by about 2 eV either way. Silica's is 9.9 eV against a measured 8.9 (Afanas'ev and Stesmans, 2000).", "The quick quench leaves defects in some films, such as molecules of water, or silicon with under four anions."], "against_photoemission": "This very pair wasn't compared. In the check's Al₂O₃ on monolayer MoS₂, the insulator's conduction edge over the channel's valence edge is 0.31 eV above one group's measured value, and the barrier for holes is 0.61 eV below one group's measured value. In the check's Al₂O₃ on multilayer MoS₂, the barrier for holes is within 0.1 eV of the median of 2 series of measurements (whose values span 0.0 eV). In the check's Al₀.₇₁Hf₀.₂₉O₁.₆₅ on multilayer MoS₂, the barrier for holes is 0.25 eV below one group's measured value. This design may miss by another amount.", "this_stack": {"electron_barrier_ev": 1.142, "hole_barrier_ev": 2.854, "r2scan_gap_at_one_k_point_ev": 2.121}, "mean_of_all_stacks": {"electron_barrier_ev": 1.275, "hole_barrier_ev": 2.723, "percent_with_a_gap": 100.0}, "partly_crystallised": false, "strongest_bragg_peak_of_the_cations": 0.187, "closest_pair_across_without_hydrogen": {"atoms": "S–O", "angstrom": 3.05}, "hydrogens_on_no_anion": 0, "oxygens_with_two_or_more_hydrogens": 0, "quench_ps": 14.1, "structure_from_learned_potential": {"lattice_angstrom": [[11.0, 0.0, 0.0], [-5.5, 9.526, 0.0], [0.0, 0.0, 25.079]], "sites_fractional": [["Mo", 0.1717, 0.6695, 0.0558], ["S", 0.84, 0.336, 0.9943], ["S", 0.8387, 0.3359, 0.118], ["Mo", 0.338, 0.0016, 0.0561], ["S", 0.0053, 0.6694, 0.9938], ["S", 0.0052, 0.6698, 0.1177], ["Mo", 0.1719, 0.1689, 0.0561], ["S", 0.8391, 0.8358, 0.9935], ["S", 0.8385, 0.8357, 0.1178], ["Mo", 0.3392, 0.505, 0.0552], ["S", 0.0067, 0.1695, 0.9944], ["S", 0.0053, 0.1689, 0.1182], ["Mo", 0.5045, 0.8351, 0.0559], ["S", 0.1714, 0.5031, 0.9936], ["S", 0.1729, 0.5041, 0.1176], ["Mo", 0.5063, 0.3363, 0.0556], ["S", 0.1719, 0.0025, 0.994], ["S", 0.171, 0.0019, 0.118], ["Mo", 0.6717, 0.669, 0.0557], ["S", 0.339, 0.3363, 0.9939], ["S", 0.3393, 0.3396, 0.1163], ["Mo", 0.8387, 0.0019, 0.0558], ["S", 0.5057, 0.6701, 0.9934], ["S", 0.5052, 0.6697, 0.1178], ["Mo", 0.6725, 0.1685, 0.0557], ["S", 0.3384, 0.8359, 0.9939], ["S", 0.3382, 0.8353, 0.118], ["Mo", 0.8389, 0.5026, 0.0558], ["S", 0.5051, 0.1684, 0.9942], ["S", 0.5062, 0.1691, 0.1175], ["Mo", 0.0049, 0.8356, 0.0558], ["S", 0.6721, 0.502, 0.9936], ["S", 0.672, 0.5026, 0.1178], ["Mo", 0.0063, 0.3362, 0.0562], ["S", 0.6711, 0.0014, 0.9941], ["S", 0.6716, 0.0017, 0.1178], ["Al", 0.7252, 0.8012, 0.4315], ["Al", 0.2432, 0.5538, 0.6225], ["O", 0.669, 0.0211, 0.5578], ["O", 0.7402, 0.4103, 0.4264], ["O", 0.9057, 0.1168, 0.3681], ["O", 0.3237, 0.2235, 0.5047], ["O", 0.372, 0.8684, 0.3475], ["Ga", 0.958, 0.2698, 0.8479], ["O", 0.1427, 0.1391, 0.4188], ["O", 0.8627, 0.8691, 0.3072], ["Ga", 0.2094, 0.5609, 0.385], ["O", 0.8502, 0.1249, 0.8894], ["O", 0.7845, 0.0886, 0.2668], ["O", 0.3847, 0.6328, 0.3569], ["O", 0.1946, 0.3894, 0.365], ["Ga", 0.2277, 0.1756, 0.2729], ["O", 0.3089, 0.0793, 0.3077], ["O", 0.1733, 0.2133, 0.599], ["O", 0.8461, 0.6248, 0.3518], ["Ga", 0.616, 0.7599, 0.7831], ["Ga", 0.8306, 0.9981, 0.5401], ["O", 0.6746, 0.625, 0.4414], ["O", 0.1913, 0.5266, 0.7526], ["Al", 0.8285, 0.4889, 0.5392], ["Al", 0.0658, 0.9534, 0.4442], ["O", 0.116, 0.8444, 0.7212], ["O", 0.9133, 0.9589, 0.7333], ["O", 0.6397, 0.8841, 0.3964], ["O", 0.1574, 0.6482, 0.6517], ["O", 0.0191, 0.014, 0.5074], ["O", 0.0581, 0.1435, 0.2703], ["O", 0.6866, 0.3104, 0.5369], ["Al", 0.9369, 0.8108, 0.738], ["O", 0.3625, 0.206, 0.2199], ["Ga", 0.3328, 0.2071, 0.4259], ["Al", 0.99, 0.1433, 0.7344], ["O", 0.6399, 0.9319, 0.7711], ["O", 0.4202, 0.7089, 0.6195], ["Al", 0.5084, 0.6276, 0.6474], ["Ga", 0.5679, 0.9649, 0.7126], ["O", 0.9329, 0.2377, 0.7738], ["Al", 0.493, 0.8141, 0.3449], ["O", 0.8542, 0.7516, 0.6745], ["O", 0.7305, 0.8107, 0.8525], ["O", 0.4615, 0.2717, 0.6055], ["O", 0.8993, 0.8681, 0.4117], ["O", 0.965, 0.1956, 0.5475], ["O", 0.6888, 0.1384, 0.4507], ["O", 0.1694, 0.2462, 0.7499], ["Al", 0.9641, 0.5837, 0.3178], ["Al", 0.7131, 0.3443, 0.7214], ["O", 0.5981, 0.348, 0.348], ["Ga", 0.2884, 0.444, 0.7856], ["O", 0.6851, 0.3943, 0.7838], ["O", 0.3688, 0.347, 0.3019], ["O", 0.6894, 0.267, 0.8842], ["Ga", 0.0047, 0.4343, 0.7659], ["O", 0.9623, 0.4881, 0.5025], ["Al", 0.3947, 0.4718, 0.3526], ["Ga", 0.2876, 0.9284, 0.5377], ["O", 0.5872, 0.588, 0.341], ["Ga", 0.3177, 0.7201, 0.7777], ["Al", 0.6177, 0.2384, 0.3987], ["Ga", 0.6012, 0.5072, 0.749], ["O", 0.3953, 0.8404, 0.5389], ["Ga", 0.4688, 0.1497, 0.6548], ["O", 0.4231, 0.3865, 0.7778], ["O", 0.7457, 0.6783, 0.7761], ["O", 0.4232, 0.6414, 0.8047], ["O", 0.6077, 0.2277, 0.2519], ["O", 0.4139, 0.4011, 0.4167], ["Ga", 0.2287, 0.8372, 0.6656], ["O", 0.9928, 0.3234, 0.4411], ["Al", 0.7375, 0.0718, 0.396], ["Ga", 0.9988, 0.8505, 0.5542], ["O", 0.2227, 0.773, 0.8189], ["O", 0.6886, 0.1653, 0.3523], ["Al", 0.903, 0.0462, 0.3018], ["Al", 0.0989, 0.4375, 0.4985], ["O", 0.7993, 0.5789, 0.8741], ["Al", 0.655, 0.6393, 0.5192], ["O", 0.8981, 0.4404, 0.7109], ["Al", 0.023, 0.2318, 0.6141], ["Al", 0.518, 0.8924, 0.5987], ["Ga", 0.769, 0.2479, 0.2868], ["O", 0.1605, 0.8838, 0.5972], ["O", 0.9297, 0.1306, 0.6677], ["O", 0.0647, 0.3981, 0.6359], ["O", 0.1998, 0.5417, 0.5551], ["O", 0.3449, 0.4616, 0.6442], ["O", 0.3425, 0.1915, 0.6905], ["Ga", 0.3464, 0.6714, 0.5118], ["Ga", 0.9176, 0.4429, 0.4302], ["O", 0.8358, 0.6598, 0.5373], ["Ga", 0.6751, 0.7261, 0.2881], ["Al", 0.9581, 0.8118, 0.3508], ["O", 0.8985, 0.4279, 0.2833], ["Al", 0.9885, 0.5018, 0.6496], ["O", 0.8622, 0.5111, 0.6105], ["O", 0.2209, 0.5923, 0.4566], ["O", 0.6123, 0.1666, 0.6999], ["Al", 0.7708, 0.4227, 0.8476], ["O", 0.8897, 0.9211, 0.594], ["O", 0.2815, 0.0666, 0.7956], ["Ga", 0.4787, 0.2557, 0.2929], ["O", 0.1622, 0.3645, 0.849], ["O", 0.9941, 0.8259, 0.8079], ["Al", 0.241, 0.9058, 0.3354], ["O", 0.0401, 0.5526, 0.3762], ["O", 0.1321, 0.8746, 0.4945], ["O", 0.6295, 0.6291, 0.6006], ["O", 0.42, 0.9709, 0.6325], ["Al", 0.3971, 0.4325, 0.4861], ["O", 0.0778, 0.7668, 0.3039], ["O", 0.595, 0.839, 0.2882], ["Al", 0.3046, 0.2041, 0.7585], ["O", 0.556, 0.6397, 0.7144], ["Ga", 0.8263, 0.9226, 0.6622], ["Al", 0.3282, 0.2944, 0.6367], ["O", 0.4711, 0.6126, 0.5046], ["O", 0.6896, 0.6522, 0.226], ["O", 0.4589, 0.0932, 0.5297], ["O", 0.2078, 0.3574, 0.4953], ["Al", 0.6788, 0.5219, 0.3842], ["O", 0.6512, 0.445, 0.6863], ["O", 0.1276, 0.9063, 0.3856], ["O", 0.9374, 0.4288, 0.8342], ["Al", 0.6353, 0.1329, 0.5167], ["Al", 0.8315, 0.7253, 0.8407], ["O", 0.3738, 0.8435, 0.7197], ["Al", 0.4989, 0.2725, 0.5366], ["O", 0.5516, 0.4458, 0.5181], ["O", 0.6461, 0.912, 0.6552], ["Al", 0.1759, 0.8875, 0.7921], ["O", 0.7268, 0.8347, 0.5011], ["Al", 0.1462, 0.1919, 0.5269], ["Al", 0.0667, 0.2444, 0.3993], ["O", 0.4457, 0.1392, 0.4202], ["Ga", 0.7544, 0.5918, 0.636], ["H", 0.5686, 0.1778, 0.219], ["H", 0.6913, 0.9944, 0.2701], ["H", 0.3812, 0.2841, 0.197], ["H", 0.615, 0.5565, 0.2237], ["H", 0.7687, 0.1367, 0.8947], ["H", 0.2001, 0.426, 0.8796], ["H", 0.5887, 0.2132, 0.885], ["H", 0.7617, 0.905, 0.8654]]}, "structure_after_r2scan": {"lattice_angstrom": [[11.0, 0.0, 0.0], [-5.5, 9.526, 0.0], [0.0, 0.0, 25.079]], "sites_fractional": [["Mo", 0.1805, 0.6449, 0.05], ["S", 0.8488, 0.3121, 0.9885], ["S", 0.8482, 0.3113, 0.1128], ["Mo", 0.3471, 0.9775, 0.0509], ["S", 0.0136, 0.6444, 0.9878], ["S", 0.0144, 0.6451, 0.1127], ["Mo", 0.1807, 0.1441, 0.0504], ["S", 0.8479, 0.8113, 0.9876], ["S", 0.8474, 0.8111, 0.1123], ["Mo", 0.3481, 0.4795, 0.0492], ["S", 0.0155, 0.1445, 0.9882], ["S", 0.0142, 0.1441, 0.1128], ["Mo", 0.5139, 0.8112, 0.0504], ["S", 0.1801, 0.478, 0.9873], ["S", 0.1817, 0.4786, 0.1121], ["Mo", 0.515, 0.3116, 0.0504], ["S", 0.1814, 0.9779, 0.9881], ["S", 0.18, 0.9775, 0.1129], ["Mo", 0.6809, 0.6445, 0.05], ["S", 0.3479, 0.311, 0.9877], ["S", 0.3478, 0.3141, 0.111], ["Mo", 0.8479, 0.978, 0.0501], ["S", 0.5152, 0.646, 0.9874], ["S", 0.5141, 0.6443, 0.1122], ["Mo", 0.6814, 0.1447, 0.0504], ["S", 0.3475, 0.8119, 0.9881], ["S", 0.3469, 0.8104, 0.1128], ["Mo", 0.8476, 0.4782, 0.0505], ["S", 0.5135, 0.1436, 0.9887], ["S", 0.515, 0.1448, 0.1129], ["Mo", 0.0142, 0.8112, 0.0501], ["S", 0.6805, 0.477, 0.9882], ["S", 0.6809, 0.4784, 0.1128], ["Mo", 0.0147, 0.311, 0.0504], ["S", 0.6801, 0.9773, 0.9883], ["S", 0.6813, 0.9778, 0.1127], ["Al", 0.7231, 0.8067, 0.4324], ["Al", 0.2403, 0.56, 0.6243], ["O", 0.6651, 0.0252, 0.5596], ["O", 0.7414, 0.4191, 0.4279], ["O", 0.904, 0.1226, 0.3697], ["O", 0.3218, 0.2301, 0.5057], ["O", 0.3734, 0.8782, 0.3482], ["Ga", 0.954, 0.275, 0.8489], ["O", 0.1408, 0.1452, 0.4204], ["O", 0.8636, 0.8766, 0.3082], ["Ga", 0.2085, 0.5658, 0.3864], ["O", 0.8471, 0.1236, 0.8877], ["O", 0.7848, 0.0964, 0.2681], ["O", 0.3839, 0.64, 0.3585], ["O", 0.1944, 0.395, 0.3662], ["Ga", 0.2283, 0.1855, 0.2746], ["O", 0.3082, 0.0911, 0.3122], ["O", 0.1701, 0.2193, 0.6002], ["O", 0.8467, 0.6325, 0.3531], ["Ga", 0.6132, 0.766, 0.7847], ["Ga", 0.827, 0.0031, 0.5415], ["O", 0.6737, 0.6311, 0.4428], ["O", 0.1892, 0.5325, 0.7545], ["Al", 0.8251, 0.4939, 0.5402], ["Al", 0.0635, 0.9592, 0.4456], ["O", 0.1113, 0.8493, 0.7232], ["O", 0.9087, 0.9644, 0.7352], ["O", 0.6384, 0.891, 0.3977], ["O", 0.1544, 0.6542, 0.6537], ["O", 0.0161, 0.02, 0.5087], ["O", 0.0589, 0.1543, 0.2729], ["O", 0.6838, 0.3149, 0.5386], ["Al", 0.9324, 0.8164, 0.74], ["O", 0.3594, 0.2064, 0.2217], ["Ga", 0.3315, 0.2132, 0.4261], ["Al", 0.9861, 0.1489, 0.7357], ["O", 0.6356, 0.9375, 0.773], ["O", 0.4175, 0.7147, 0.6215], ["Al", 0.5053, 0.6329, 0.6491], ["Ga", 0.5644, 0.9713, 0.7144], ["O", 0.9296, 0.2445, 0.7746], ["Al", 0.4921, 0.821, 0.346], ["O", 0.8502, 0.7565, 0.6765], ["O", 0.7269, 0.8162, 0.8539], ["O", 0.4567, 0.2764, 0.6067], ["O", 0.8976, 0.8733, 0.4129], ["O", 0.9611, 0.2003, 0.5488], ["O", 0.6881, 0.1446, 0.4526], ["O", 0.1657, 0.2514, 0.7514], ["Al", 0.9648, 0.5924, 0.3186], ["Al", 0.71, 0.3503, 0.7226], ["O", 0.5973, 0.3555, 0.3499], ["Ga", 0.286, 0.4502, 0.7878], ["O", 0.6819, 0.4005, 0.7848], ["O", 0.371, 0.3578, 0.3021], ["O", 0.6836, 0.2673, 0.8827], ["Ga", 0.0025, 0.4411, 0.7674], ["O", 0.9606, 0.4943, 0.504], ["Al", 0.3956, 0.48, 0.3536], ["Ga", 0.2839, 0.933, 0.5394], ["O", 0.5879, 0.5966, 0.3429], ["Ga", 0.3148, 0.7257, 0.78], ["Al", 0.6186, 0.2475, 0.4004], ["Ga", 0.5981, 0.5128, 0.7505], ["O", 0.3916, 0.8453, 0.541], ["Ga", 0.4654, 0.1557, 0.656], ["O", 0.4198, 0.3919, 0.7795], ["O", 0.7427, 0.6838, 0.7779], ["O", 0.421, 0.6474, 0.8067], ["O", 0.6064, 0.2326, 0.2542], ["O", 0.4123, 0.4074, 0.4178], ["Ga", 0.2253, 0.8429, 0.6678], ["O", 0.9929, 0.3312, 0.4421], ["Al", 0.7363, 0.0788, 0.3976], ["Ga", 0.9954, 0.8561, 0.5558], ["O", 0.2171, 0.7766, 0.8206], ["O", 0.6905, 0.1753, 0.354], ["Al", 0.9027, 0.0532, 0.3032], ["Al", 0.0979, 0.4448, 0.5], ["O", 0.7947, 0.5824, 0.875], ["Al", 0.6528, 0.6449, 0.52], ["O", 0.8953, 0.4473, 0.7125], ["Al", 0.0196, 0.2376, 0.6153], ["Al", 0.5142, 0.8981, 0.6006], ["Ga", 0.7694, 0.2558, 0.2881], ["O", 0.1569, 0.8888, 0.599], ["O", 0.9272, 0.136, 0.6689], ["O", 0.0613, 0.4039, 0.6373], ["O", 0.1984, 0.5483, 0.5567], ["O", 0.3415, 0.4671, 0.6462], ["O", 0.339, 0.1966, 0.6922], ["Ga", 0.3449, 0.6774, 0.5133], ["Ga", 0.9188, 0.452, 0.4313], ["O", 0.8333, 0.6656, 0.5391], ["Ga", 0.6756, 0.7324, 0.2894], ["Al", 0.9586, 0.8193, 0.3519], ["O", 0.8992, 0.4356, 0.2844], ["Al", 0.9856, 0.508, 0.651], ["O", 0.8584, 0.5156, 0.6118], ["O", 0.2194, 0.5989, 0.4579], ["O", 0.6089, 0.1722, 0.7015], ["Al", 0.7666, 0.4267, 0.8486], ["O", 0.8857, 0.9255, 0.5955], ["O", 0.2776, 0.0719, 0.7973], ["Ga", 0.479, 0.265, 0.2941], ["O", 0.1583, 0.3683, 0.8503], ["O", 0.9904, 0.8327, 0.81], ["Al", 0.2412, 0.9145, 0.3371], ["O", 0.0403, 0.5601, 0.377], ["O", 0.1286, 0.8801, 0.4962], ["O", 0.6266, 0.6351, 0.6022], ["O", 0.4167, 0.9763, 0.6348], ["Al", 0.3948, 0.4368, 0.4876], ["O", 0.0788, 0.7759, 0.3053], ["O", 0.594, 0.8439, 0.2895], ["Al", 0.3009, 0.2097, 0.7603], ["O", 0.5527, 0.6452, 0.7161], ["Ga", 0.8228, 0.9277, 0.664], ["Al", 0.3243, 0.2995, 0.6384], ["O", 0.4687, 0.6173, 0.5062], ["O", 0.695, 0.6584, 0.2281], ["O", 0.4559, 0.0978, 0.5321], ["O", 0.2058, 0.3638, 0.4972], ["Al", 0.6794, 0.5297, 0.3854], ["O", 0.6475, 0.4503, 0.6874], ["O", 0.1274, 0.9127, 0.3877], ["O", 0.9338, 0.4338, 0.8355], ["Al", 0.6323, 0.1376, 0.5183], ["Al", 0.828, 0.7307, 0.8427], ["O", 0.3705, 0.85, 0.7222], ["Al", 0.4959, 0.2773, 0.5379], ["O", 0.5502, 0.4513, 0.5195], ["O", 0.6431, 0.9188, 0.6573], ["Al", 0.1717, 0.8926, 0.794], ["O", 0.7247, 0.8402, 0.5021], ["Al", 0.1435, 0.1976, 0.5279], ["Al", 0.0654, 0.2506, 0.4004], ["O", 0.448, 0.1489, 0.4234], ["Ga", 0.7516, 0.5976, 0.6371], ["H", 0.5705, 0.1877, 0.2201], ["H", 0.6918, 0.0035, 0.2702], ["H", 0.3781, 0.2801, 0.1963], ["H", 0.605, 0.5915, 0.2134], ["H", 0.7631, 0.1309, 0.8933], ["H", 0.1965, 0.42, 0.8832], ["H", 0.5833, 0.2099, 0.8808], ["H", 0.7583, 0.9102, 0.8673]]}, "definitions": "The barrier for holes is the channel's valence edge less the insulator's, and that for electrons is the insulator's conduction edge less the channel's. By our own rule, the glass's valence edge passes over one filled level for every 20 anions, which in oxides usually puts it 0.2 to 0.7 eV under the highest, and with nitrogen can put it further. Its conduction edge passes over up to as many empty levels that are spread over fewer than ten atoms.", "run_times": ["r²SCAN and HSE06 on the channel in our DFT code, 2 runs (3 to 12 atoms): 8 to 30 s each on 16 vCPUs (AMD EPYC, Intel Xeon).", "melt, quench and vibrations of the glass with PET-MAD, 6 runs (125 atoms): 2,132 to 4,314 s each on 4 vCPUs (AMD EPYC).", "r²SCAN relaxation of the glass in our DFT code, 6 runs (125 atoms): 94 to 353 s each on 16 vCPUs (AMD EPYC, Intel Xeon).", "levels of the glass in our DFT code, once with HSE06 and twice with dielectric-dependent PBE0, 6 runs (125 atoms): 272 to 484 s each on 16 vCPUs (AMD EPYC, Intel Xeon).", "melt and quench of the film with PET-MAD, 16 runs (147 atoms): 997 to 3,388 s each on 4 vCPUs (AMD EPYC, Intel Xeon).", "relaxation of the sheet on the film with PET-MAD and D3, 16 runs (183 atoms): 475 to 765 s each on 4 vCPUs (AMD EPYC).", "r²SCAN+rVV10 relaxation of the stack in our DFT code, 16 runs (183 atoms): 52 to 253 s each on 16 vCPUs (AMD EPYC, Intel Xeon)."]}